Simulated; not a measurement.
{"formula": "Bi6HfO8(PO4)2", "space_group": "C2", "property": "point defect", "of": {"defect": "N on O's site", "site": ["O", "2b", 0, 0.7638, 0.5]}, "method": {"name": "HSE06 supercell at one k-point, with the atoms held where r²SCAN left them after a search in PBEsol, and corrected for its size", "program": "VASP 6.6.1, with our DFT code for the band gap and the permittivities, and pydefect 0.10.1 for the correction"}, "notes": ["In such a compound of Bi, HSE06's gap may be too wide as well as too narrow, and the levels' depths err with it.", "The remaining notes are on the crystal's structure and ground state.", "With spin–orbit coupling a gap in r²SCAN is usually too narrow, so it needn't be nearer the real one than the gap without."], "caution": "Some of these results are doubtful; see the notes after them.", "values": {"host_band_gap_eV": 4.11, "stable_charges": [3, -1], "further_charges_may_be_stable": true, "transition_levels": [{"charges": "+3/-1", "above_valence_band_eV": 1.64, "below_conduction_band_eV": 2.47}]}, "structure": {"cell": {"a": 15.581, "b": 5.458, "c": 11.429, "beta": 132.78}, "sites": [["Bi", "4c", 0.0089, 0, 0.3503], ["Bi", "4c", 0.1654, 0.4974, 0.6786], ["Bi", "4c", 0.1799, 0.5556, 0.0174], ["Hf", "2a", 0, 0.9827, 0], ["P", "4c", 0.1326, 0.4794, 0.2774], ["O", "2b", 0, 0.2493, 0.5], ["O", "2b", 0, 0.7638, 0.5], ["O", "4c", 0.0507, 0.6972, 0.166], ["O", "4c", 0.0683, 0.2427, 0.172], ["O", "4c", 0.1383, 0.4644, 0.4144], ["O", "4c", 0.1465, 0.7367, 0.8189], ["O", "4c", 0.1474, 0.2304, 0.8142], ["O", "4c", 0.1529, 0.9294, 0.058], ["O", "4c", 0.2486, 0.5017, 0.318]], "relaxed_in": "r²SCAN", "starting_structure": "a guess, made by putting other elements into another crystal's structure, and relaxing or resizing it with learned potentials"}, "ground_state": {"method": "r²SCAN", "program": "our DFT code", "energy_above_hull_meV_per_atom": 0, "magnetic_order": "none"}, "notes_on_the_results": {"notes": ["Charges from +3 to −1 were calculated, in a supercell of 75 atoms whose images lie 11.3 Å apart. There, at one mean-value k-point, away from Γ, VASP relaxed 20 defect structures with PBEsol, and then, with r²SCAN, the best at each charge that the defect held. A relaxation stops, often at its first step in the second functional, once it is predicted to gain under 4 meV more in the first or 8 meV in the second, and that gain is counted. One that runs out of steps may have up to 50 meV left. The size correction (after Kumagai and Oba) uses a static permittivity of 19 to 47 by axis. Of three sites it is on the one that is lowest at a charge of −1, by 0.06 and 0.51 eV in PBEsol. Its other charges were started only there, and on another site its levels may differ. Of the nine sites that O has, only three were calculated.", "VASP then ran HSE06 on six of the defect's structures and on the perfect cell, with the atoms held. Those are the states that were stable in r²SCAN or might become so, and the hybrid hasn't tested any other charge. The valence-band top is the perfect cell's highest level, moved by r²SCAN's step from its k-point to the true top, and the gap of 4.1 eV is HSE06's by our DFT code. These values leave out spin–orbit coupling, which narrows the ground state's gap by 0.35 eV.", "As the Fermi level rises through the gap, the defect's charge goes from +3 to −1. (+3/−1) lies 1.64 eV above the valence-band top and 2.47 eV below the conduction-band bottom. It takes more than one electron at once (negative U), and there the charge +2 lies 0.25 eV higher, +1 lies 1.02 eV higher and 0 lies 0.54 eV higher.", "Counting from the valence-band top, the study from r²SCAN's energies, in the same gap, has (+3/−1) at 1.57 eV.", "At a charge of −1, it has 4 Bi at 2.21 to 2.28 Å and 3 O at 2.75 Å, where O had 4 Bi at 2.22 to 2.40 Å and 3 O at 2.65 to 2.69 Å. At a charge of +3, with two unpaired electrons and 87% of the atoms' spin on one N and one O, it has 3 O at 1.27 to 2.75 Å, where O had 4 Bi at 2.22 to 2.40 Å and 3 O at 2.65 to 2.69 Å (of which 4 Bi are now 2.53 to 2.89 Å away), and lies 0.4 Å off the site, and one O atom has moved 1.1 Å towards the defect's site.", "At a charge of +3, HSE06 leaves a force of 0.8 eV/Å, net of any in the perfect cell, on an atom, so that state might gain up to some tenths of an eV by relaxing.", "No charge more positive than +3 was calculated, though it may reach one, so a level may be missing. Each charge's spin was chosen at a k-point that splits degenerate levels, and in PBEsol unless another came close there, so a higher one may be the true one. Only the nearest neighbours are listed, so longer bonds may be left out.", "The remaining notes are on the crystal's structure and ground state.", "Without spin–orbit coupling, a wide gap in r²SCAN of an oxide of Bi is typically within about 10% of the measured edge of absorption."], "on_the_method": {"known_error": "Only two deep acceptors' levels were checked, which were 0.06 and 0.13 eV deeper than measured."}}, "run_times": {"this_property": ["Our DFT code, r²SCAN single point (25 atoms, 24 k-points): 18 s on 4 vCPUs (AMD EPYC).", "Our DFT code, HSE06 single point with band energies (25 atoms, 24 k-points, bands at 1 k-point): 2.7 min on 16 vCPUs (AMD EPYC).", "Our DFT code, r²SCAN single point with band energies (25 atoms, 72 k-points, bands at 4 k-points): 15 s on 16 vCPUs (AMD EPYC).", "Our DFT code, r²SCAN DFPT Γ-point phonons, permittivity and Born charges with their ground state (25 atoms, 24 k-points, further k-points of its own for the field's response): 1.8 min on 16 vCPUs (AMD EPYC).", "Our DFT code, r²SCAN DFPT Γ-point phonons with their ground state (25 atoms, 120 k-points): 4.3 min on 16 vCPUs (AMD EPYC).", "pydefect, finite-size charge corrections, 33 runs: 1 to 3 s each on 4 vCPUs, summing to 81 s.", "Its runs, timed or not, include those on the perfect crystal, and the semilocal search for the defect's structures."]}}